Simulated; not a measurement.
{"formula": "HfPtSn", "space_group": "F-43m", "property": "piezoelectric response", "method": {"name": "r²SCAN, from the Berry phases and stresses of strained cells, the Born charges and the vibrations at Γ, at 0 K", "program": "dft", "known_error": "In our tests of r²SCAN on three crystals like wurtzite, d₃₃ was 2 to 20% from the measured one, and a soft crystal's coefficients, or those whose electrons' and atoms' parts largely cancel, can be much further off."}, "notes": ["The coefficients are the independent ones of one domain, in Voigt's notation, with x along a and y in the plane of a and b. e is for a held strain, and d for a free crystal. Both change sign in the inverted crystal.", "The values leave out spin–orbit coupling.", "The remaining notes are on the crystal's structure and ground state.", "In an intermetallic compound, boride, carbide or silicide of a transition metal, the gap in r²SCAN can be too wide as well as too narrow.", "With spin–orbit coupling a gap in r²SCAN is usually too narrow, so it needn't be nearer the real one than the gap without."], "caution": "Some of these results are doubtful; see the notes after them.", "structure": {"cell": {"a": 6.344}, "sites": [["Hf", "4a", 0, 0, 0], ["Pt", "4c", 0.25, 0.25, 0.25], ["Sn", "4b", 0.5, 0.5, 0.5]], "relaxed_in": "r²SCAN", "starting_structure": "a calculated one from the Open Quantum Materials Database"}, "values": {"largest_longitudinal_e_C_per_m2": 0.0, "largest_longitudinal_d_pC_per_N": 0.0, "largest_shear_d_pC_per_N": 0.0, "size_of_hydrostatic_d_pC_per_N": 0.0, "largest_longitudinal_g_mV_m_per_N": 0.0, "largest_thickness_coupling_k2_percent": 0.0, "largest_shear_thickness_coupling_k2_percent": 0.0, "largest_clamped_film_e31f_C_per_m2": 0.0, "largest_harvesting_figure_GPa": 0.0, "e_C_per_m2": {"e14": 0.0}, "d_pC_per_N": {"d14": 0.0}, "elastic_constants_GPa": {"C11": 236, "C12": 113, "C44": 83.1}}, "ground_state": {"method": "r²SCAN", "program": "dft", "energy_above_hull_meV_per_atom": 0, "magnetic_order": "none"}, "notes_on_the_results": {"notes": ["The longitudinal e is largest in size along [111], at 0.00 C/m². Of that, 0.00 comes from the electrons with the atoms held, and 0.00 from the atoms' shifts.", "A plate's most nearly longitudinal thickness vibration has a coupling k² of under 0.1%, however the plate is cut. A shear thickness vibration's k² is under 0.1% in any cut.", "In a film that its substrate holds in the plane, the transverse coefficient e₃₁,f, which is the charge on its faces for a stretch in the plane, is up to 0.00 C/m² in size, with the film's normal along (x, y, z) = (0.49, 0.49, 0.72). The harvesting figure e₃₁,f²/ε is under 0.1 GPa.", "In size, the largest longitudinal d is 0.0 pC/N, along [111]. The largest voltage coefficient g of a plate with electrodes on its faces, which is d over the free crystal's permittivity, both along its normal, is 0.0 mV m/N, along [111]. The largest shear coefficient of any cut is 0.0 pC/N in size, with the field along [001], and the shear in the plane normal to the field. The crystal isn't polar, so an equal pressure on all sides gives no polarisation.", "No total e here reaches 0.1 C/m², and two programs' values can differ by 0.02 C/m², so e and the figures that follow from it are rough.", "A run warned that its k-mesh is coarse for the Berry phase, since the states at two neighbouring points overlap by only 0.80. So e and the figures that follow from it may be off, by an amount that we haven't tested."]}, "run_times": {"this_property": ["r²SCAN DFPT Γ-point phonons, permittivity and Born charges with their ground state (3 atoms, 6×6×6 k-mesh, further k-points of its own for the field's response): 14 s on 4 vCPUs (AMD EPYC).", "r²SCAN single point with Berry-phase polarisation, 3 runs (3 atoms, 6×6×6 k-mesh): 5 to 7 s each on 4 vCPUs (AMD EPYC), summing to 19 s.", "Together these used 2.2 vCPU-minutes."]}}